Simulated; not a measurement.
{"subject": "A step of wet etching: the Ge–Si bond of Ge(OH)F₂–SiH₃, attacked in water by H₂O₂, as an oxidant, with 3 further water molecules", "context": "The cluster is a free molecule that stands for one site of SiGe, with no lattice to hold it. The etchant is met in peroxide baths. Clusters and etchants are crossed systematically, so this needn't be a workable etch, and one step's rate isn't a film's etch rate.", "cluster_smiles": "[OH][Ge:1]([F])([F])[SiH3:2]", "etchant_smiles": "[OH:3][OH:4]", "numbered_atoms": "1 is the centre, 2 leaves it, and 3 or an atom like it attacks, and parts from 4. Protons on N, O, S and halogens are free to move, so the names are of the starting forms.", "total_charge": 0, "method": {"search": "A learned potential (OrbMol-v2), with a correction for the solvent that we fitted to DFT, searched at random for the complexes, intermediates and saddles, with protons passing directly or by way of the other molecules. It kept only paths on which the named etchant breaks the named bond, though a water may bind the centre too, and which leave the cluster's other bonds whole. So an attack by another of the molecules, on another bond or on a capping group may be faster. Most of that search ran on a quicker network that we taught to copy the potential, which then refined the lowest. All structures are closed shells, so no path by way of radicals, or of the solid's own electrons and holes, was searched.", "structures_and_vibrations": "B3LYP-D4 in PySCF, in a C-PCM continuum of water with SMD's radii (but at least 2 Å for metals), then converged the lowest candidates, followed each saddle downhill to both its ends by relaxations in short steps, and gave the vibrations, by differences of its forces. Its basis is def2-SVP on H to F, and def2-TZVP on heavier atoms without the main groups' f functions, with diffuse functions on N, chalcogens and halogens. Every structure, vibration and energy here is from DFT or beyond. ", "energies": "Final energies are single points by PySCF, in the def2-TZVPD basis with density fitting, in SMD's continuum of water at 25 °C, with SMD18's radii for Br and I and at least 2 Å for each metal. Elements past Kr have def2's scalar-relativistic core potentials, and there is no other relativity, no spin–orbit coupling and no counterpoise correction. The second continuum is C-PCM, with 1.2 times the van der Waals radii (1.32 Å for H, and at least 2.4 Å for metals) and no surface tensions. The values in a vacuum are on the same structures. There most ions with two or more negative charges don't bind their last electrons, which only the basis holds in. CCSD(T) is a composite estimate of its basis limit in a vacuum, with ωB97M-V's solvation energy added: Hartree–Fock in quadruple zeta, MP2's correlation extrapolated from triple and quadruple zeta (both by PySCF), and Psi4's DLPNO-CCSD(T) less its local MP2 in triple zeta, with its normal cut-offs, but for a tight one on pairs and looser ones on triples. The bases are jun-cc-pV(n+d)Z for H, B to F and Al to Cl, cc-pwCVnZ for the d block, and aug-cc-pwCVnZ less its highest diffuse shell for the heavier p block, with core potentials from Cu on. The d block's outer cores and the heavier p block's d shells are correlated, and other cores are frozen. On 14 small reactions of ours, the local approximation was 0.014 eV (0.6% of their mean size) from canonical CCSD(T) on average, and at most 0.04 eV (3%), and bound every complex a little too weakly.", "charges_and_bond_orders": "Charges, Wiberg's bond orders (both in intrinsic atomic orbitals) and frontier levels are ωB97M-V's in SMD. Atoms are numbered by their lines in that point's own structure, and angles are in degrees.", "free_energies": "A free energy adds to each method's energy the zero-point and thermal terms of a rigid rotor and harmonic oscillator, with Grimme's free-rotor entropy for soft modes, at 1 mol/L. Each state is the lowest arrangement that was found for it, with no symmetry number or entropy of conformers, so values are for one bond. Changes of conformer and of hydrogen bonds, the moves of protons away from an intermediate's centre or within the reactants' and products' complexes, and a metal's uptake of water are all taken to be fast.", "barriers_and_rates": "The barrier is the largest rise in free energy along the path, from the separate reactants, their complex, or any intermediate that is reached before that rise's top. B3LYP-D4, with estimated thermal terms, judges which minima off the path are so reached. But where such a minimum seemed deep enough to raise the barrier, and its way in lay within about 30 kJ/mol of that top, ωB97M-V at 25 °C settles it for all methods. Every method's barrier is along the path that is lowest by ωB97M-V, which needn't be its own lowest. Rates are Eyring's, with no tunnelling or recrossing. The continuum is that of pure water at 25 °C at every temperature, which is a rough stand-in for a hot or concentrated bath, and its own entropy is counted in the energy. Bringing molecules together costs a gas's entropy here, so a barrier from the separate reactants probably grows too fast with temperature, by roughly 15 kJ/mol in 100 K, and these rates give no reliable activation energy."}, "known_errors": "These calculations missed their check against measurements, in every method. On 31 measured rates of molecules in water, ωB97M-V's barriers are 13 kJ/mol (17%) off on average, which is over a hundredfold in rate. It orders 49 of 53 clearly different pairs of molecules' rates rightly, but its differences are about as far off as the measured ones are large. Against 19 etch rates of Si, Ge and their compounds, each taken as one site's barrier, it's 27 kJ/mol (30%) off, and orders only 16 of 21 clear pairs rightly, so it doesn't predict selectivities. Its 22 activation energies are 30 kJ/mol (51%) too low on average. No molecule tested an oxidation, fluoride's attack on Si, or any bond of Si or Ge but Si–O, and nothing tested HfO₂, ZrO₂, a low-k film or any III–V compound but AlN. For bonds of Ge, ωB97M-V rightly makes SiGe slower than Si in TMAH, but with a barrier 40 kJ/mol (46%) too high. That of Ge in H₂O₂ is 57 (83%) too high, which wrongly makes it slower than Si there, though it really etches far faster. In our oxidations by peroxides, ωB97M-V is on average 14 kJ/mol (about 12% of the barrier) above CCSD(T) at 100 highest saddles whose O–O is over 1.7 Å, by up to 49, but on average level with it at 292 shorter ones. So a barrier with a long O–O is probably too high, and its choice between two mechanisms with unlike O–O lengths is unreliable. The products' complex is the lowest oxidised form that was found, which may lie further steps beyond the last saddle. In our own tests, three new searches in place of the one, with an earlier and less thorough way of following them up, moved 102 barriers by 4 kJ/mol (6%) on average, 13 of them by over 10, and by at most 26. Converging and vibrating the structures again in a triple-zeta basis on every atom moved 21 smaller cases' barriers by 1.2 kJ/mol (1.4%) on average, and by at most 4. The forces leave out the grid's response. Adding it, on a finer grid, moved 34 structures' free energies by 0.3 kJ/mol on average (0.4% of a typical barrier), and by at most 3.", "separate_reactants": {"about": "The zero of every level is the cluster alone at 1 mol/L, and the etchant together with its waters at 1 mol/L, each in the continuum.", "cluster": {"centre": "Ge2", "centre's_charge": 1.45, "centre's_neighbours": [{"atoms": "Ge2–Si5", "group": "SiH₃, which leaves", "length_ang": 2.403, "bond_order": 0.9, "charge": 0.47}, {"atoms": "Ge2–O1", "group": "OH", "length_ang": 1.777, "bond_order": 0.81, "charge": -0.86, "hydrogen_bonds_accepted": 0, "angle_from_the_leaving_atom": 124}, {"atoms": "Ge2–F3", "group": "F", "length_ang": 1.781, "bond_order": 0.61, "charge": -0.59, "hydrogen_bonds_accepted": 0, "angle_from_the_leaving_atom": 113}, {"atoms": "Ge2–F4", "group": "F", "length_ang": 1.774, "bond_order": 0.63, "charge": -0.58, "hydrogen_bonds_accepted": 0, "angle_from_the_leaving_atom": 114}], "highest_filled_eV": -11.091, "lowest_empty_eV": 0.636, "imaginary_modes_counted_as_real_per_cm": ["46i"]}, "etchant_with_its_waters": {"molecules": "H₂O₂ + 3 H₂O", "highest_filled_eV": -10.452}}, "mechanism": "oxidation in several steps", "lowest_path_found": [{"point": "the reactants' complex", "molecules": "GeSiH₄OF₂ + H₂O₂ + 3 H₂O", "free_energy_at_25_C_kJ_per_mol": {"ωB97M-V": 17.7, "PBE0-D3(BJ)": 20.1, "r²SCAN-D4": 13.6, "LC-ωPBE-D3(BJ)": 22.3, "ωB97M-V in C-PCM": 12.6}, "energy_without_thermal_terms_by_ωB97M-V_kJ_per_mol": -39.2, "centre": "Ge2", "centre's_charge": 1.41, "centre's_neighbours": [{"atoms": "Ge2–Si5", "group": "SiH₃, which leaves", "length_ang": 2.392, "bond_order": 0.9, "charge": 0.46}, {"atoms": "Ge2–O1", "group": "OH", "length_ang": 1.768, "bond_order": 0.83, "charge": -0.88, "hydrogen_bonds_accepted": 0, "angle_from_the_leaving_atom": 127}, {"atoms": "Ge2–F3", "group": "F", "length_ang": 1.786, "bond_order": 0.6, "charge": -0.59, "hydrogen_bonds_accepted": 0, "angle_from_the_leaving_atom": 116}, {"atoms": "Ge2–F4", "group": "F", "length_ang": 1.802, "bond_order": 0.58, "charge": -0.61, "hydrogen_bonds_accepted": 0, "angle_from_the_leaving_atom": 108}]}, {"point": "held point 1", "what": "No lower saddle was found for this part, in which Si5–O7 forms, Ge2–Si5 breaks and H16 moves from O7 to O8. In its place this is the structure relaxed with Si5–O6 held apart, from which DFT falls to this part's other end when it's let go. But that descent doesn't close the held bond, and stops with those atoms still 2.58 Å apart.", "force_left_on_that_bond_eV_per_ang": 0.13, "free_energy_at_25_C_kJ_per_mol": {"ωB97M-V": 34.8, "PBE0-D3(BJ)": 36.7, "r²SCAN-D4": 34.4, "LC-ωPBE-D3(BJ)": 38.4, "ωB97M-V in C-PCM": 33.0}, "energy_without_thermal_terms_by_ωB97M-V_kJ_per_mol": -10.2, "centre": "Ge2", "centre's_charge": 1.41, "centre's_neighbours": [{"atoms": "Ge2–Si5", "group": "SiH₃, which leaves", "length_ang": 2.425, "bond_order": 0.86, "charge": 0.49}, {"atoms": "Ge2–O1", "group": "OH", "length_ang": 1.785, "bond_order": 0.8, "charge": -0.87, "hydrogen_bonds_accepted": 0, "angle_from_the_leaving_atom": 124}, {"atoms": "Ge2–F3", "group": "F", "length_ang": 1.789, "bond_order": 0.61, "charge": -0.59, "hydrogen_bonds_accepted": 0, "angle_from_the_leaving_atom": 114}, {"atoms": "Ge2–F4", "group": "F", "length_ang": 1.782, "bond_order": 0.62, "charge": -0.59, "hydrogen_bonds_accepted": 0, "angle_from_the_leaving_atom": 115}], "other_changing_bonds": [{"atoms": "Si5–O6", "length_ang": 3.766, "bond_order": 0}], "other_imaginary_modes_counted_as_real_per_cm": ["25i"]}, {"point": "intermediate 1", "what": "an intermediate with the bond broken and nothing in its place", "molecules": "GeHOF₂⁻ + SiH₄O₂ + H₃O⁺ + 2 H₂O", "free_energy_at_25_C_kJ_per_mol": {"ωB97M-V": -29.7, "PBE0-D3(BJ)": -17.6, "r²SCAN-D4": -29.1, "LC-ωPBE-D3(BJ)": 2.1, "ωB97M-V in C-PCM": -30.7}, "energy_without_thermal_terms_by_ωB97M-V_kJ_per_mol": -95.9, "centre": "Ge2", "centre's_charge": 0.95, "centre's_neighbours": [{"atoms": "Ge2–Si5", "group": "SiH₃(O), which leaves", "length_ang": 5.377, "bond_order": 0, "charge": 1.02}, {"atoms": "Ge2–O1", "group": "OH", "length_ang": 1.919, "bond_order": 0.66, "charge": -0.82, "hydrogen_bonds_accepted": 1, "angle_from_the_leaving_atom": 105}, {"atoms": "Ge2–F3", "group": "F", "length_ang": 1.907, "bond_order": 0.53, "charge": -0.6, "hydrogen_bonds_accepted": 1, "angle_from_the_leaving_atom": 40}, {"atoms": "Ge2–F4", "group": "F", "length_ang": 1.888, "bond_order": 0.55, "charge": -0.6, "hydrogen_bonds_accepted": 1, "angle_from_the_leaving_atom": 54}]}, {"point": "saddle 1", "what": "Between the two ends of its descents, H19 moves from O9 to O1.", "unstable_mode_per_cm": "588i", "that_mode_mostly_changes": ["O1–H19", "O9–H19"], "free_energy_at_25_C_kJ_per_mol": {"ωB97M-V": -36.3, "PBE0-D3(BJ)": -24.0, "r²SCAN-D4": -35.6, "LC-ωPBE-D3(BJ)": -4.6, "ωB97M-V in C-PCM": -38.4}, "energy_without_thermal_terms_by_ωB97M-V_kJ_per_mol": -95.8, "note": "By ωB97M-V, with the thermal terms, it lies under a neighbouring minimum, and so is no barrier from that side.", "centre": "Ge2", "centre's_charge": 0.97, "centre's_neighbours": [{"atoms": "Ge2–Si5", "group": "SiH₃(O), which leaves", "length_ang": 5.379, "bond_order": 0, "charge": 1.02}, {"atoms": "Ge2–O1", "group": "OH", "length_ang": 1.959, "bond_order": 0.59, "charge": -0.76, "hydrogen_bonds_accepted": 1, "angle_from_the_leaving_atom": 104}, {"atoms": "Ge2–F3", "group": "F", "length_ang": 1.894, "bond_order": 0.54, "charge": -0.6, "hydrogen_bonds_accepted": 1, "angle_from_the_leaving_atom": 41}, {"atoms": "Ge2–F4", "group": "F", "length_ang": 1.877, "bond_order": 0.56, "charge": -0.6, "hydrogen_bonds_accepted": 1, "angle_from_the_leaving_atom": 53}], "other_changing_bonds": [{"atoms": "O1–H19", "length_ang": 1.236, "bond_order": 0.4}, {"atoms": "O9–H19", "length_ang": 1.185, "bond_order": 0.44}]}, {"point": "intermediate 2", "what": "an intermediate with the bond broken and nothing in its place", "molecules": "GeH₂OF₂ + SiH₄O₂ + 3 H₂O", "free_energy_at_25_C_kJ_per_mol": {"ωB97M-V": -46.0, "PBE0-D3(BJ)": -27.8, "r²SCAN-D4": -36.2, "LC-ωPBE-D3(BJ)": -11.0, "ωB97M-V in C-PCM": -46.8}, "energy_without_thermal_terms_by_ωB97M-V_kJ_per_mol": -107.5, "centre": "Ge2", "centre's_charge": 1.01, "centre's_neighbours": [{"atoms": "Ge2–Si5", "group": "SiH₃(O), which leaves", "length_ang": 4.532, "bond_order": 0, "charge": 1.02}, {"atoms": "Ge2–O1", "group": "OH₂", "length_ang": 2.035, "bond_order": 0.5, "charge": -0.69, "hydrogen_bonds_accepted": 0, "angle_from_the_leaving_atom": 63}, {"atoms": "Ge2–F3", "group": "F", "length_ang": 1.879, "bond_order": 0.56, "charge": -0.6, "hydrogen_bonds_accepted": 1, "angle_from_the_leaving_atom": 77}, {"atoms": "Ge2–F4", "group": "F", "length_ang": 1.866, "bond_order": 0.58, "charge": -0.59, "hydrogen_bonds_accepted": 1, "angle_from_the_leaving_atom": 149}]}, {"point": "saddle 2", "what": "Between the two ends of its descents, Si5–O8 forms, Si5–O7 breaks, H17 moves from O8 to O9 and H18 moves from O1 to O7.", "unstable_mode_per_cm": "350i", "that_mode_mostly_changes": ["O7–H18", "O1–H18"], "free_energy_at_25_C_kJ_per_mol": {"ωB97M-V": 19.4, "PBE0-D3(BJ)": 31.2, "r²SCAN-D4": 14.3, "LC-ωPBE-D3(BJ)": 50.8, "ωB97M-V in C-PCM": 24.0}, "energy_without_thermal_terms_by_ωB97M-V_kJ_per_mol": -44.8, "centre": "Ge2", "centre's_charge": 0.99, "centre's_neighbours": [{"atoms": "Ge2–Si5", "group": "SiH₃(O)(O), which leaves", "length_ang": 5.474, "bond_order": 0, "charge": 1.02}, {"atoms": "Ge2–O1", "group": "OH₂", "length_ang": 1.996, "bond_order": 0.55, "charge": -0.73, "hydrogen_bonds_accepted": 0, "angle_from_the_leaving_atom": 23}, {"atoms": "Ge2–F3", "group": "F", "length_ang": 1.885, "bond_order": 0.56, "charge": -0.59, "hydrogen_bonds_accepted": 1, "angle_from_the_leaving_atom": 68}, {"atoms": "Ge2–F4", "group": "F", "length_ang": 1.891, "bond_order": 0.55, "charge": -0.6, "hydrogen_bonds_accepted": 1, "angle_from_the_leaving_atom": 85}], "other_changing_bonds": [{"atoms": "O1–H18", "length_ang": 1.138, "bond_order": 0.5}, {"atoms": "Si5–O7", "length_ang": 2.094, "bond_order": 0.28}, {"atoms": "O7–H18", "length_ang": 1.3, "bond_order": 0.35}, {"atoms": "O8–H17", "length_ang": 1.423, "bond_order": 0.24}, {"atoms": "O9–H17", "length_ang": 1.063, "bond_order": 0.58}]}, {"point": "intermediate 3", "what": "an intermediate with the bond broken and nothing in its place", "molecules": "GeHOF₂⁻ + SiH₄O + H₂O₂ + H₃O⁺ + H₂O", "free_energy_at_25_C_kJ_per_mol": {"ωB97M-V": -37.6, "PBE0-D3(BJ)": -26.3, "r²SCAN-D4": -36.1, "LC-ωPBE-D3(BJ)": -7.4, "ωB97M-V in C-PCM": -32.5}, "energy_without_thermal_terms_by_ωB97M-V_kJ_per_mol": -106.6, "centre": "Ge2", "centre's_charge": 0.96, "centre's_neighbours": [{"atoms": "Ge2–Si5", "group": "SiH₃(O), which leaves", "length_ang": 5.146, "bond_order": 0, "charge": 1.04}, {"atoms": "Ge2–O1", "group": "OH", "length_ang": 1.934, "bond_order": 0.63, "charge": -0.79, "hydrogen_bonds_accepted": 2, "angle_from_the_leaving_atom": 83}, {"atoms": "Ge2–F3", "group": "F", "length_ang": 1.891, "bond_order": 0.54, "charge": -0.6, "hydrogen_bonds_accepted": 1, "angle_from_the_leaving_atom": 57}, {"atoms": "Ge2–F4", "group": "F", "length_ang": 1.896, "bond_order": 0.53, "charge": -0.59, "hydrogen_bonds_accepted": 1, "angle_from_the_leaving_atom": 35}], "imaginary_modes_counted_as_real_per_cm": ["20i"]}, {"point": "saddle 3", "what": "Between the two ends of its descents, H18 moves from O8 to O1 and H20 moves from O9 to O8.", "unstable_mode_per_cm": "452i", "that_mode_mostly_changes": ["O8–H18", "O1–H18"], "free_energy_at_25_C_kJ_per_mol": {"ωB97M-V": -32.6, "PBE0-D3(BJ)": -25.7, "r²SCAN-D4": -38.2, "LC-ωPBE-D3(BJ)": -5.0, "ωB97M-V in C-PCM": -26.5}, "energy_without_thermal_terms_by_ωB97M-V_kJ_per_mol": -89.2, "centre": "Ge2", "centre's_charge": 1.0, "centre's_neighbours": [{"atoms": "Ge2–Si5", "group": "SiH₃(O), which leaves", "length_ang": 5.326, "bond_order": 0, "charge": 1.02}, {"atoms": "Ge2–O1", "group": "OH₂", "length_ang": 1.978, "bond_order": 0.56, "charge": -0.73, "hydrogen_bonds_accepted": 0, "angle_from_the_leaving_atom": 22}, {"atoms": "Ge2–F3", "group": "F", "length_ang": 1.891, "bond_order": 0.54, "charge": -0.58, "hydrogen_bonds_accepted": 1, "angle_from_the_leaving_atom": 71}, {"atoms": "Ge2–F4", "group": "F", "length_ang": 1.884, "bond_order": 0.56, "charge": -0.59, "hydrogen_bonds_accepted": 1, "angle_from_the_leaving_atom": 80}], "other_changing_bonds": [{"atoms": "O1–H18", "length_ang": 1.152, "bond_order": 0.48}, {"atoms": "O8–H18", "length_ang": 1.273, "bond_order": 0.35}, {"atoms": "O8–H20", "length_ang": 1.452, "bond_order": 0.23}, {"atoms": "O9–H20", "length_ang": 1.055, "bond_order": 0.6}]}, {"point": "intermediate 4", "what": "an intermediate with the bond broken and nothing in its place", "molecules": "GeH₂OF₂ + SiH₄O + H₂O₂ + 2 H₂O", "free_energy_at_25_C_kJ_per_mol": {"ωB97M-V": -52.8, "PBE0-D3(BJ)": -37.1, "r²SCAN-D4": -43.0, "LC-ωPBE-D3(BJ)": -20.6, "ωB97M-V in C-PCM": -50.8}, "energy_without_thermal_terms_by_ωB97M-V_kJ_per_mol": -117.5, "centre": "Ge2", "centre's_charge": 1.02, "centre's_neighbours": [{"atoms": "Ge2–Si5", "group": "SiH₃(O), which leaves", "length_ang": 5.512, "bond_order": 0, "charge": 1.03}, {"atoms": "Ge2–O1", "group": "OH₂", "length_ang": 2.036, "bond_order": 0.5, "charge": -0.69, "hydrogen_bonds_accepted": 0, "angle_from_the_leaving_atom": 27}, {"atoms": "Ge2–F3", "group": "F", "length_ang": 1.868, "bond_order": 0.58, "charge": -0.59, "hydrogen_bonds_accepted": 1, "angle_from_the_leaving_atom": 67}, {"atoms": "Ge2–F4", "group": "F", "length_ang": 1.882, "bond_order": 0.56, "charge": -0.59, "hydrogen_bonds_accepted": 1, "angle_from_the_leaving_atom": 77}]}, {"point": "saddle 4", "what": "Between the two ends of its descents, Ge2–O7 forms, O6–O7 breaks, H11 moves from O1 to O8, H18 moves from O8 to O10 and H22 moves from O10 to O6.", "unstable_mode_per_cm": "464i", "that_mode_mostly_changes": ["O6–O7", "Ge2–O7"], "free_energy_at_25_C_kJ_per_mol": {"ωB97M-V": 43.8, "PBE0-D3(BJ)": 30.4, "r²SCAN-D4": -14.5, "LC-ωPBE-D3(BJ)": 87.0, "ωB97M-V in C-PCM": 38.7}, "energy_without_thermal_terms_by_ωB97M-V_kJ_per_mol": -4.4, "centre": "Ge2", "centre's_charge": 1.16, "centre's_neighbours": [{"atoms": "Ge2–Si5", "group": "SiH₃(O), which leaves", "length_ang": 4.495, "bond_order": 0, "charge": 1.03}, {"atoms": "Ge2–O1", "group": "OH₂", "length_ang": 1.976, "bond_order": 0.5, "charge": -0.69, "hydrogen_bonds_accepted": 0, "angle_from_the_leaving_atom": 57}, {"atoms": "Ge2–F3", "group": "F", "length_ang": 1.818, "bond_order": 0.6, "charge": -0.6, "hydrogen_bonds_accepted": 0, "angle_from_the_leaving_atom": 42}, {"atoms": "Ge2–F4", "group": "F", "length_ang": 1.842, "bond_order": 0.55, "charge": -0.62, "hydrogen_bonds_accepted": 0, "angle_from_the_leaving_atom": 117}, {"atoms": "Ge2–O7", "group": "OH(O)", "length_ang": 2.155, "bond_order": 0.47, "charge": -0.45, "hydrogen_bonds_accepted": 0, "angle_from_the_leaving_atom": 77}], "other_changing_bonds": [{"atoms": "O6–O7", "length_ang": 1.736, "bond_order": 0.66}]}, {"point": "the products' complex", "molecules": "GeSiH₅O₃F₂⁻ + H₃O⁺ + 2 H₂O", "free_energy_at_25_C_kJ_per_mol": {"ωB97M-V": -428.1, "PBE0-D3(BJ)": -410.8, "r²SCAN-D4": -434.2, "LC-ωPBE-D3(BJ)": -425.1, "ωB97M-V in C-PCM": -425.9}, "energy_without_thermal_terms_by_ωB97M-V_kJ_per_mol": -493.4, "centre": "Ge2", "centre's_charge": 1.81, "centre's_neighbours": [{"atoms": "Ge2–Si5", "group": "SiH₃(O), which leaves", "length_ang": 3.127, "bond_order": 0, "charge": 1.03}, {"atoms": "Ge2–O1", "group": "OH", "length_ang": 1.815, "bond_order": 0.67, "charge": -0.82, "hydrogen_bonds_accepted": 1}, {"atoms": "Ge2–F3", "group": "F", "length_ang": 1.849, "bond_order": 0.49, "charge": -0.64, "hydrogen_bonds_accepted": 0}, {"atoms": "Ge2–F4", "group": "F", "length_ang": 1.868, "bond_order": 0.46, "charge": -0.61, "hydrogen_bonds_accepted": 1}, {"atoms": "Ge2–O7", "group": "O(Si)", "length_ang": 1.786, "bond_order": 0.7, "charge": -0.99, "hydrogen_bonds_accepted": 0}, {"atoms": "Ge2–O10", "group": "OH", "length_ang": 1.79, "bond_order": 0.75, "charge": -0.88, "hydrogen_bonds_accepted": 0}]}], "barrier": {"at_25_C_kJ_per_mol": {"ωB97M-V": 96.6, "PBE0-D3(BJ)": 67.5, "r²SCAN-D4": 50.5, "LC-ωPBE-D3(BJ)": 107.5, "ωB97M-V in C-PCM": 89.5}, "range_over_the_methods_kJ_per_mol": 57.0, "that_range_as_percent_of_ωB97M-V's_barrier": 59, "by_ωB97M-V_it_runs": "from intermediate 4 to saddle 4", "its_parts_by_ωB97M-V_kJ_per_mol": {"energy_in_a_vacuum": 148.9, "the_continuum": -35.8, "zero_point_energy": -13.0, "thermal_enthalpy": 2.0, "minus_T_times_entropy": -5.6}, "the_same_rise_by_the_structures'_B3LYP-D4_kJ_per_mol": 70.2}, "rates": [{"celsius": 25, "barrier_by_ωB97M-V_kJ_per_mol": 96.6, "log10_of_the_rate_per_second_with_1_mol_per_L_of_etchant": {"ωB97M-V": -4.1, "PBE0-D3(BJ)": 1.0, "r²SCAN-D4": 4.0, "LC-ωPBE-D3(BJ)": -6.0, "ωB97M-V in C-PCM": -2.9}, "log10_of_the_dilute_rate_constant_from_the_separate_reactants_by_ωB97M-V_L_per_mol_s": 5.1}, {"celsius": 80, "barrier_by_ωB97M-V_kJ_per_mol": 95.6, "log10_of_the_rate_per_second_with_1_mol_per_L_of_etchant": {"ωB97M-V": -1.3, "PBE0-D3(BJ)": 3.0, "r²SCAN-D4": 5.0, "LC-ωPBE-D3(BJ)": -2.9, "ωB97M-V in C-PCM": -0.2}}], "another_path": {"mechanism": "oxidation in several steps", "points": ["the reactants' complex", "held point 1", "intermediate 1", "saddle 1", "intermediate 2", {"point": "saddle 5", "what": "Between the two ends of its descents, Ge2–O6 forms, O6–O7 breaks, H11 moves from O1 to O9 and H17 moves from O9 to O7.", "unstable_mode_per_cm": "455i", "that_mode_mostly_changes": ["O6–O7", "Ge2–O6"], "free_energy_at_25_C_kJ_per_mol": {"ωB97M-V": 45.6, "PBE0-D3(BJ)": 38.5, "r²SCAN-D4": -6.3, "LC-ωPBE-D3(BJ)": 92.0, "ωB97M-V in C-PCM": 37.6}, "energy_without_thermal_terms_by_ωB97M-V_kJ_per_mol": -12.2, "centre": "Ge2", "centre's_charge": 1.12, "centre's_neighbours": [{"atoms": "Ge2–Si5", "group": "SiH₃(O), which leaves", "length_ang": 3.347, "bond_order": 0.06, "charge": 0.99}, {"atoms": "Ge2–O1", "group": "OH₂", "length_ang": 1.957, "bond_order": 0.54, "charge": -0.7, "hydrogen_bonds_accepted": 0, "angle_from_the_leaving_atom": 107}, {"atoms": "Ge2–F3", "group": "F", "length_ang": 1.877, "bond_order": 0.51, "charge": -0.6, "hydrogen_bonds_accepted": 1, "angle_from_the_leaving_atom": 147}, {"atoms": "Ge2–F4", "group": "F", "length_ang": 1.826, "bond_order": 0.59, "charge": -0.62, "hydrogen_bonds_accepted": 0, "angle_from_the_leaving_atom": 113}, {"atoms": "Ge2–O6", "group": "O(O)(Si)", "length_ang": 2.162, "bond_order": 0.44, "charge": -0.55, "hydrogen_bonds_accepted": 0, "angle_from_the_leaving_atom": 27}], "other_changing_bonds": [{"atoms": "O6–O7", "length_ang": 1.716, "bond_order": 0.72}]}, "the products' complex"], "barrier_at_25_C_kJ_per_mol": {"ωB97M-V": 91.6, "PBE0-D3(BJ)": 66.3, "r²SCAN-D4": 34.4, "LC-ωPBE-D3(BJ)": 103.1, "ωB97M-V in C-PCM": 84.4}}, "net_reaction": {"about": "That bond's reaction with the neutral reagent, between separate molecules in the continuum with no explicit water, each at 1 mol/L but for water, which is pure. The path's own products may differ from these, as by taking up water. Against eight measured equilibria, ωB97M-V's net reactions are 28 kJ/mol (109%) too favourable for the four in which HF replaces a borate's OH, and 6 (47%) off on average for the rest.", "smiles": "OO + [OH][Ge]([F])([F])[SiH3] >> O + [OH][Ge]([F])([F])[O][SiH3]", "free_energy_at_25_C_kJ_per_mol": {"ωB97M-V": -415.4, "PBE0-D3(BJ)": -397.9, "r²SCAN-D4": -409.7, "LC-ωPBE-D3(BJ)": -413.6, "CCSD(T)": -427.2, "ωB97M-V in C-PCM": -417.1}, "energy_without_thermal_terms_by_ωB97M-V_kJ_per_mol": -432.0}, "other_saddles_or_held_points": {"about": "These are the structures' own B3LYP-D4 energies, with no thermal terms, above the reactants' complex. None is on the paths above.", "list": [{"between": ["intermediate 1", "an intermediate with the bond broken and nothing in its place"], "is_a_saddle": true, "energy_kJ_per_mol": -6.6, "changing_bonds_ang": ["Si–O 2.35"]}, {"between": ["intermediate 4", "an intermediate with the bond broken and nothing in its place"], "is_a_saddle": true, "energy_kJ_per_mol": -5.2, "changing_bonds_ang": ["O–H 1.36", "Si–O 1.87", "Si–O 1.82", "O–H 1.39", "O–H 1.09", "O–H 1.08"]}, {"between": ["intermediate 4", "intermediate 1"], "is_a_saddle": true, "energy_kJ_per_mol": 2.6, "changing_bonds_ang": ["O–H 1.46", "Si–O 1.78", "Si–O 1.90", "O–H 1.48", "O–H 1.05", "O–H 1.04"]}, {"between": ["intermediate 2", "an adduct"], "is_a_saddle": true, "energy_kJ_per_mol": 45.0, "changing_bonds_ang": ["Ge–Si 2.49", "Ge–O 2.54", "Si–O 1.96", "O–H 1.30", "O–H 1.13", "O–H 1.03", "O–H 1.53"]}]}, "starts_in_the_search": 7453, "series": ["Ge–SiH₃, with OH or F on the centre, in which what changes is the number of F groups on the centre", "Ge(OH)F₂–SiH₃ with each etchant"], "structures_ang": {"the separate cluster": ["O -1.035 1.188 -1.608", "Ge 0.016 -0.058 -0.899", "F -0.536 -1.577 -1.648", "F 1.486 0.200 -1.857", "Si 0.407 -0.277 1.462", "H -1.753 1.467 -1.014", "H 0.933 1.030 1.906", "H -0.906 -0.601 2.056", "H 1.389 -1.372 1.602"], "the reactants' complex": ["O 0.749 -1.609 0.670", "Ge -0.328 -2.161 -0.619", "F -1.990 -2.031 0.020", "F -0.173 -3.928 -0.305", "Si -0.072 -1.823 -2.973", "O -0.172 1.390 -1.392", "O -1.059 0.348 -0.946", "O -1.823 1.307 1.403", "O 1.728 0.916 0.444", "O 0.565 2.127 2.592", "H 1.102 -0.691 0.552", "H 0.945 -0.767 -3.151", "H -1.397 -1.427 -3.494", "H 0.377 -3.111 -3.547", "H 0.622 1.263 -0.806", "H -1.389 0.689 -0.058", "H -1.009 1.583 1.885", "H -2.223 0.618 1.956", "H 2.683 1.053 0.353", "H 1.442 1.409 1.252", "H 0.774 1.755 3.464", "H 0.648 3.088 2.700"], "held point 1": ["O 2.876 3.432 3.345", "Ge 2.793 1.750 2.753", "F 2.791 0.793 4.264", "F 4.506 1.521 2.316", "Si 1.198 0.970 1.102", "O -0.508 -0.329 -1.994", "O -0.777 0.145 -0.657", "O -1.711 -2.115 0.466", "O -2.717 0.383 -3.334", "O -0.503 -3.122 -1.797", "H 2.015 3.881 3.314", "H 1.406 1.904 -0.019", "H -0.089 1.104 1.808", "H 1.640 -0.415 0.857", "H -1.331 -0.053 -2.490", "H -1.180 -0.656 -0.213", "H -1.351 -2.682 -0.257", "H -2.674 -2.223 0.419", "H -2.876 1.340 -3.301", "H -3.512 -0.010 -2.940", "H -0.392 -2.162 -1.980", "H 0.396 -3.459 -1.663"], "intermediate 1": ["O -1.220 -0.142 -2.916", "Ge -0.480 1.605 -2.634", "F 0.957 0.960 -1.561", "F -1.572 1.802 -1.107", "Si 1.174 1.589 2.482", "O 0.260 0.179 2.248", "O 1.169 -0.955 2.265", "O -2.035 -0.153 0.691", "O -1.170 -1.797 -1.056", "O 1.327 -1.366 -0.376", "H -1.030 -0.486 -3.804", "H 0.137 2.643 2.452", "H 1.860 1.521 3.791", "H 2.154 1.735 1.385", "H 2.097 -1.846 -0.719", "H 1.260 -1.156 1.288", "H -1.278 -0.076 1.314", "H -1.940 0.631 0.103", "H -1.201 -1.147 -1.897", "H -0.194 -1.832 -0.815", "H -1.584 -1.222 -0.301", "H 1.311 -0.487 -0.834"], "saddle 1": ["O -1.235 -0.177 -2.885", "Ge -0.469 1.608 -2.633", "F 0.967 0.958 -1.583", "F -1.545 1.813 -1.109", "Si 1.168 1.591 2.491", "O 0.273 0.171 2.256", "O 1.199 -0.950 2.260", "O -2.060 -0.127 0.730", "O -1.197 -1.799 -1.091", "O 1.349 -1.373 -0.372", "H -1.024 -0.571 -3.748", "H 0.117 2.631 2.478", "H 1.868 1.526 3.793", "H 2.136 1.761 1.386", "H 2.134 -1.837 -0.702", "H 1.283 -1.148 1.281", "H -1.287 -0.069 1.332", "H -1.949 0.642 0.129", "H -1.214 -1.037 -1.998", "H -0.235 -1.856 -0.844", "H -1.602 -1.258 -0.337", "H 1.324 -0.500 -0.835"], "intermediate 2": ["O -0.734 -0.899 -1.056", "Ge -0.225 -2.434 0.181", "F 0.925 -1.322 1.167", "F 1.132 -2.901 -1.011", "Si -3.040 0.705 1.842", "O -2.211 0.877 0.369", "O -1.508 2.149 0.404", "O 3.062 -1.351 -2.143", "O 1.178 0.626 -1.900", "O 0.996 1.342 0.788", "H -1.344 -0.266 -0.595", "H -3.713 -0.600 1.672", "H -2.068 0.694 2.956", "H -4.003 1.816 1.993", "H 1.515 1.812 1.459", "H -0.559 1.860 0.568", "H 0.029 -0.325 -1.434", "H 3.823 -1.268 -1.549", "H 1.946 0.012 -2.012", "H 1.327 1.067 -1.038", "H 2.458 -1.985 -1.699", "H 1.016 0.390 1.037"], "saddle 2": ["O 0.696 -0.747 -1.692", "Ge 2.287 -1.950 -1.610", "F 1.415 -3.035 -0.339", "F 3.070 -0.875 -0.266", "Si -2.452 0.260 0.009", "O -0.989 -2.261 0.523", "O -1.379 -1.429 -0.608", "O -1.355 0.241 1.326", "O 0.407 1.958 1.664", "O 1.860 1.497 -0.357", "H 0.905 0.168 -1.407", "H -2.055 0.614 -1.384", "H -3.615 -0.648 0.149", "H -3.058 1.586 0.424", "H -0.105 -2.613 0.250", "H -0.914 -0.634 1.411", "H -0.383 1.257 1.543", "H -0.274 -1.054 -1.181", "H 0.032 2.856 1.623", "H 1.038 1.833 0.848", "H 2.483 0.749 -0.202", "H 2.386 2.226 -0.723"], "intermediate 3": ["O -1.636 -1.677 0.674", "Ge -0.770 -1.554 2.399", "F 0.961 -1.648 1.646", "F -0.714 0.338 2.283", "Si 1.594 2.477 0.246", "O -2.678 0.565 -0.597", "O -1.573 0.833 -1.485", "O 0.043 1.893 0.332", "O -0.471 -1.567 -1.560", "O 1.960 -1.545 -0.814", "H -2.334 -2.353 0.698", "H 1.617 3.409 -0.903", "H 2.568 1.378 0.021", "H 1.953 3.189 1.497", "H -2.365 -0.215 -0.066", "H 0.543 -1.518 -1.365", "H -0.934 1.325 -0.893", "H -0.215 1.304 1.089", "H -0.790 -0.632 -1.747", "H -0.915 -1.749 -0.634", "H 1.725 -1.544 0.145", "H 2.432 -0.710 -0.966"], "saddle 3": ["O -1.188 -1.883 0.001", "Ge -1.744 -1.753 -1.893", "F 0.078 -1.676 -2.392", "F -1.831 0.127 -1.821", "Si 1.178 -0.879 2.473", "O -2.092 1.528 0.441", "O -0.733 1.916 0.720", "O 0.453 -0.446 1.060", "O 1.600 -0.020 -1.121", "O 0.770 2.369 -1.529", "H -1.928 -2.058 0.606", "H 0.408 -1.968 3.129", "H 1.241 0.285 3.394", "H 2.565 -1.359 2.229", "H 1.088 -0.646 -1.708", "H 0.131 2.357 -0.775", "H -2.016 1.047 -0.421", "H -0.426 -1.195 0.524", "H 1.310 0.936 -1.374", "H 1.195 -0.187 -0.161", "H 0.228 2.458 -2.329", "H -0.288 1.046 0.949"], "intermediate 4": ["O -1.173 -1.232 -0.540", "Ge -1.623 -0.768 -2.470", "F 0.151 -1.126 -2.934", "F -1.232 1.051 -2.185", "Si 1.727 -0.913 1.905", "O -1.465 2.140 0.237", "O -0.087 2.298 0.621", "O 1.058 -0.206 0.550", "O 2.311 -0.037 -1.726", "O -2.778 -0.101 1.183", "H -1.862 -0.906 0.128", "H 2.209 -2.279 1.587", "H 0.644 -0.969 2.911", "H 2.858 -0.095 2.408", "H 1.575 -0.386 -2.277", "H -2.585 -0.342 2.102", "H -1.405 1.831 -0.702", "H -0.308 -0.877 -0.186", "H 2.441 0.877 -2.022", "H 1.619 -0.100 -0.286", "H -2.336 0.769 1.038", "H 0.260 1.370 0.657"], "saddle 4": ["O 0.476 1.609 -0.501", "Ge 1.919 1.181 0.779", "F 2.657 0.020 -0.411", "F 2.921 2.624 0.228", "Si 0.563 -1.675 -2.417", "O -0.310 -1.558 2.328", "O 0.750 -0.261 1.876", "O -0.382 -0.543 -1.652", "O -1.671 2.489 0.703", "O -2.016 -1.279 0.253", "H 0.162 0.783 -1.005", "H 1.555 -0.928 -3.220", "H 1.240 -2.560 -1.440", "H -0.277 -2.511 -3.312", "H 0.300 -2.283 2.104", "H -1.656 2.208 1.633", "H 0.940 0.016 2.794", "H -1.044 -0.848 -0.951", "H -1.748 3.456 0.737", "H -0.345 1.988 -0.044", "H -2.614 -0.548 0.474", "H -1.420 -1.380 1.045"], "the products' complex": ["O 0.486 -0.092 0.936", "Ge -0.451 -1.397 0.090", "F -0.338 -2.459 1.600", "F -0.545 -0.275 -1.400", "Si 1.102 -4.052 -0.474", "O -0.298 2.354 0.889", "O 0.465 -2.583 -0.882", "O -1.584 2.190 -1.311", "O 1.763 3.899 0.669", "O -2.237 -1.475 0.184", "H 0.727 -0.384 1.831", "H 1.747 -4.577 -1.702", "H 2.127 -3.930 0.592", "H 0.052 -5.004 -0.036", "H 2.263 3.738 -0.148", "H -2.549 2.166 -1.213", "H -1.310 1.257 -1.467", "H -0.858 2.390 0.026", "H 0.038 1.388 0.946", "H 1.522 4.840 0.632", "H -2.632 -0.965 -0.540", "H 0.509 2.969 0.780"], "saddle 5": ["O -0.721 0.894 -0.064", "Ge 0.689 0.005 -1.089", "F -0.169 0.469 -2.693", "F -0.110 -1.636 -1.033", "Si 3.478 0.192 0.753", "O 1.822 -0.281 0.730", "O 1.895 -0.713 2.389", "O -2.764 -0.131 -3.247", "O -0.328 0.892 2.503", "O -3.167 0.252 -0.592", "H -0.590 0.892 0.947", "H 4.312 -0.995 1.027", "H 3.656 1.248 1.769", "H 3.817 0.734 -0.580", "H -1.058 0.495 3.001", "H -2.838 -1.047 -3.556", "H 0.433 0.269 2.604", "H -3.406 -0.581 -0.154", "H -1.689 0.624 -0.261", "H 1.675 -1.655 2.266", "H -1.800 0.032 -3.158", "H -3.136 0.040 -1.562"]}, "run_times": ["search by a learned potential (OrbMol-v2) plus a model of solvation, 2 runs (13 to 22 atoms): 121 to 1,106 s each on 16 vCPUs (AMD EPYC, Intel Xeon).", "convergence of saddles, with the descents to their ends, by B3LYP-D4 in C-PCM water, in PySCF, 14 runs (22 atoms): 100 to 2,683 s each on 8 vCPUs (AMD EPYC, Intel Xeon).", "relaxation of the lowest candidates by B3LYP-D4 in C-PCM water, in PySCF, 6 runs (22 atoms): 225 to 424 s each on 8 vCPUs (AMD EPYC).", "vibrations by B3LYP-D4 in C-PCM water, in PySCF, 12 runs (22 atoms): 523 to 712 s each on 16 vCPUs (AMD EPYC, Intel Xeon).", "def2-TZVPD single points in PySCF, in four functionals in SMD water, and in ωB97M-V also in C-PCM and a vacuum, 24 runs (3 to 22 atoms): 18 to 837 s each on 4 vCPUs (AMD EPYC, Intel Xeon).", "search by a learned potential (OrbMol-v2) plus a model of solvation, 4 runs (3 to 10 atoms): 10 to 204 s each on 4 vCPUs (AMD EPYC).", "relaxation of the lowest candidates by B3LYP-D4 in C-PCM water, in PySCF, 5 runs (3 to 13 atoms): 17 to 192 s each on 4 vCPUs (AMD EPYC).", "vibrations by B3LYP-D4 in C-PCM water, in PySCF, 5 runs (3 to 13 atoms): 7 to 223 s each on 4 vCPUs (AMD EPYC, Intel Xeon)."]}